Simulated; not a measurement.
{"series": "on α-cristobalite SiO₂(101) with 4.9 single silanols per nm²: first HfL₄ binds at O–H and loses L as HL; and in this step an H atom takes the grafted group's L, as HL", "what_changes": "the ligand L", "about": "These values are gathered from the members' own records, and the series may have further members that aren't given here. A pair of members is compared in the methods that have both. The methods disagree on it if two put it in opposite orders, each by more than any stated margin, and it's otherwise too close to tell if one is within that margin. Signs are counted likewise. A percentage is null where the mean size is within the margin. Agreement between methods doesn't show that they're right.", "quantities": [{"quantity": "the barrier from the lowest earlier minimum on the surface to the saddle, in eV"}, {"quantity": "the largest rise on the whole way from the reactants to the products, any desorption included, in eV", "methods_and_checks": ["Plane-wave PAW DFT on slabs in the DFT code, with no zero-point terms. A learned potential proposed the structures, r²SCAN+rVV10 converged them, and any other method is a single point on those. This sort of step hasn't been checked against measurements. Where 17 of our saddles' energies from the gas were set against experiments, mostly for small molecules on silicon and metals, r²SCAN+rVV10 was off by 0.38 eV on average (70% of their mean size), and too low in 16. On the same structures the error was 0.30 eV (55%) in rev-vdW-DF2, 0.28 eV (51%) in RPBE. RPBE has no dispersion term, so can put a state that dispersion binds, as it does a large adsorbed molecule, far too high. The methods' agreement is therefore also counted without it."], "members": [{"member": "Br", "note": "Its own record lists a doubt. Its radical was aimed by rule, with no wider search.", "r²SCAN+rVV10": 0.84, "HSE06-D3(BJ)": 0.81, "rev-vdW-DF2": 0.65, "RPBE": 0.55, "ωB97M-V": 0.68}, {"member": "Cl", "note": "No saddle was found. Its own record lists a doubt. Its radical was aimed by rule, with no wider search.", "r²SCAN+rVV10": 0.86, "HSE06-D3(BJ)": 0.83, "rev-vdW-DF2": 0.73, "RPBE": 0.68}, {"member": "I", "note": "No saddle was found. Its radical was aimed by rule, with no wider search.", "r²SCAN+rVV10": 0.8, "HSE06-D3(BJ)": 0.85, "rev-vdW-DF2": 0.76, "RPBE": 0.31, "ωB97M-V": 0.65}, {"member": "NEtMe", "note": "No path was found."}, {"member": "NEt₂", "note": "Its own record lists a doubt. Its radical was aimed by rule.", "r²SCAN+rVV10": 0.66, "HSE06-D3(BJ)": 0.59, "rev-vdW-DF2": 0.55, "RPBE": 0.43, "ωB97M-V": 0.69}, {"member": "OMe", "r²SCAN+rVV10": 0.96, "HSE06-D3(BJ)": 0.74, "rev-vdW-DF2": 0.82, "RPBE": 0.44, "ωB97M-V": 0.79}], "agreement": {"margin": 0.03, "all methods but RPBE": {"on_each_member's_sign": {"agree": 5, "disagree": 0}, "on_each_pair's_order": {"agree": 2, "disagree": 5, "too_close_to_tell": 3}}, "all methods": {"on_each_member's_sign": {"agree": 5, "disagree": 0}, "on_each_pair's_order": {"agree": 1, "disagree": 5, "too_close_to_tell": 4}}, "HSE06-D3(BJ) against r²SCAN+rVV10": {"on_each_member's_sign": {"agree": 5, "disagree": 0}, "on_each_pair's_order": {"agree": 4, "disagree": 4, "too_close_to_tell": 2}, "mean_difference": -0.06, "mean_absolute_difference_as_percent_of_the_mean_size": 9.7, "mean_absolute_difference_in_changes_between_members_as_percent_of_their_mean_size": 87.9}, "rev-vdW-DF2 against r²SCAN+rVV10": {"on_each_member's_sign": {"agree": 5, "disagree": 0}, "on_each_pair's_order": {"agree": 7, "disagree": 1, "too_close_to_tell": 2}, "mean_difference": -0.122, "mean_absolute_difference_as_percent_of_the_mean_size": 14.8, "mean_absolute_difference_in_changes_between_members_as_percent_of_their_mean_size": 50.0}, "ωB97M-V against r²SCAN+rVV10": {"on_each_member's_sign": {"agree": 4, "disagree": 0}, "on_each_pair's_order": {"agree": 3, "disagree": 1, "too_close_to_tell": 2}, "mean_difference": -0.112, "mean_absolute_difference_as_percent_of_the_mean_size": 15.6, "mean_absolute_difference_in_changes_between_members_as_percent_of_their_mean_size": 64.9}, "RPBE against r²SCAN+rVV10": {"on_each_member's_sign": {"agree": 5, "disagree": 0}, "on_each_pair's_order": {"agree": 5, "disagree": 3, "too_close_to_tell": 2}, "mean_difference": -0.342, "mean_absolute_difference_as_percent_of_the_mean_size": 41.5, "mean_absolute_difference_in_changes_between_members_as_percent_of_their_mean_size": 142.4}}}, {"quantity": "the adsorption energy, in eV", "methods_and_checks": ["Plane-wave PAW DFT on slabs in the DFT code, with no zero-point terms. A learned potential proposed the structures, r²SCAN+rVV10 converged them, and any other method is a single point on those. This sort of step hasn't been checked against measurements. Where 17 of our saddles' energies from the gas were set against experiments, mostly for small molecules on silicon and metals, r²SCAN+rVV10 was off by 0.38 eV on average (70% of their mean size), and too low in 16. On the same structures the error was 0.30 eV (55%) in rev-vdW-DF2, 0.28 eV (51%) in RPBE. RPBE has no dispersion term, so can put a state that dispersion binds, as it does a large adsorbed molecule, far too high. The methods' agreement is therefore also counted without it."], "members": [{"member": "Br", "note": "Its own record lists a doubt. Its radical was aimed by rule, with no wider search.", "r²SCAN+rVV10": -0.1, "HSE06-D3(BJ)": -0.05, "rev-vdW-DF2": -0.1, "RPBE": 0.06, "ωB97M-V": 0.02}, {"member": "Cl", "note": "Its own record lists a doubt. Its radical was aimed by rule, with no wider search.", "r²SCAN+rVV10": -0.01, "HSE06-D3(BJ)": 0.01, "rev-vdW-DF2": -0.01, "RPBE": 0.04}, {"member": "I", "note": "Its radical was aimed by rule, with no wider search.", "r²SCAN+rVV10": -0.04, "HSE06-D3(BJ)": 0.01, "rev-vdW-DF2": -0.03, "RPBE": 0.05, "ωB97M-V": 0.06}, {"member": "NEt₂", "note": "Its own record lists a doubt. Its radical was aimed by rule. In its adsorbed state the surface is already a radical, so the gas has begun to react.", "r²SCAN+rVV10": -0.56, "HSE06-D3(BJ)": -0.36, "rev-vdW-DF2": -0.59, "RPBE": -0.51, "ωB97M-V": -0.32}, {"member": "OMe", "r²SCAN+rVV10": -0.16, "HSE06-D3(BJ)": 0.02, "rev-vdW-DF2": -0.22, "RPBE": 0.0, "ωB97M-V": 0.08}], "agreement": {"margin": 0.03, "all methods but RPBE": {"on_each_member's_sign": {"agree": 1, "disagree": 2, "too_close_to_tell": 2}, "on_each_pair's_order": {"agree": 6, "disagree": 1, "too_close_to_tell": 3}}, "all methods": {"on_each_member's_sign": {"agree": 1, "disagree": 3, "too_close_to_tell": 1}, "on_each_pair's_order": {"agree": 4, "disagree": 1, "too_close_to_tell": 5}}, "HSE06-D3(BJ) against r²SCAN+rVV10": {"on_each_member's_sign": {"agree": 2, "disagree": 0, "too_close_to_tell": 3}, "on_each_pair's_order": {"agree": 6, "disagree": 1, "too_close_to_tell": 3}, "mean_difference": 0.1, "mean_absolute_difference_as_percent_of_the_mean_size": 57.5, "mean_absolute_difference_in_changes_between_members_as_percent_of_their_mean_size": 40.2}, "rev-vdW-DF2 against r²SCAN+rVV10": {"on_each_member's_sign": {"agree": 3, "disagree": 0, "too_close_to_tell": 2}, "on_each_pair's_order": {"agree": 9, "disagree": 0, "too_close_to_tell": 1}, "mean_difference": -0.016, "mean_absolute_difference_as_percent_of_the_mean_size": 11.5, "mean_absolute_difference_in_changes_between_members_as_percent_of_their_mean_size": 13.9}, "ωB97M-V against r²SCAN+rVV10": {"on_each_member's_sign": {"agree": 1, "disagree": 2, "too_close_to_tell": 1}, "on_each_pair's_order": {"agree": 4, "disagree": 1, "too_close_to_tell": 1}, "mean_difference": 0.175, "mean_absolute_difference_as_percent_of_the_mean_size": 81.4, "mean_absolute_difference_in_changes_between_members_as_percent_of_their_mean_size": 33.3}, "RPBE against r²SCAN+rVV10": {"on_each_member's_sign": {"agree": 1, "disagree": 2, "too_close_to_tell": 2}, "on_each_pair's_order": {"agree": 7, "disagree": 0, "too_close_to_tell": 3}, "mean_difference": 0.102, "mean_absolute_difference_as_percent_of_the_mean_size": 58.6, "mean_absolute_difference_in_changes_between_members_as_percent_of_their_mean_size": 27.0}}}, {"quantity": "the reaction energy, in eV", "methods_and_checks": ["Plane-wave PAW DFT on slabs in the DFT code, with no zero-point terms. A learned potential proposed the structures, r²SCAN+rVV10 converged them, and any other method is a single point on those. This sort of step hasn't been checked against measurements. Where 17 of our saddles' energies from the gas were set against experiments, mostly for small molecules on silicon and metals, r²SCAN+rVV10 was off by 0.38 eV on average (70% of their mean size), and too low in 16. On the same structures the error was 0.30 eV (55%) in rev-vdW-DF2, 0.28 eV (51%) in RPBE. RPBE has no dispersion term, so can put a state that dispersion binds, as it does a large adsorbed molecule, far too high. The methods' agreement is therefore also counted without it."], "members": [{"member": "Br", "note": "Its own record lists a doubt. Its radical was aimed by rule, with no wider search.", "r²SCAN+rVV10": 0.73, "HSE06-D3(BJ)": 0.76, "rev-vdW-DF2": 0.55, "RPBE": 0.32, "ωB97M-V": 0.68}, {"member": "Cl", "note": "Its own record lists a doubt. Its radical was aimed by rule, with no wider search.", "r²SCAN+rVV10": 0.78, "HSE06-D3(BJ)": 0.77, "rev-vdW-DF2": 0.6, "ωB97M-V": 0.74}, {"member": "I", "note": "Its radical was aimed by rule, with no wider search.", "r²SCAN+rVV10": 0.53, "HSE06-D3(BJ)": 0.63, "rev-vdW-DF2": 0.37, "RPBE": 0.09, "ωB97M-V": 0.47}, {"member": "NEtMe", "r²SCAN+rVV10": 0.19, "HSE06-D3(BJ)": 0.2, "rev-vdW-DF2": 0.01, "RPBE": -0.86, "ωB97M-V": 0.32}, {"member": "NEt₂", "note": "Its own record lists a doubt. Its radical was aimed by rule.", "r²SCAN+rVV10": 0.04, "HSE06-D3(BJ)": 0.02, "rev-vdW-DF2": -0.15, "RPBE": -1.33, "ωB97M-V": 0.22}, {"member": "OMe", "r²SCAN+rVV10": 0.8, "HSE06-D3(BJ)": 0.74, "rev-vdW-DF2": 0.6, "RPBE": 0.44, "ωB97M-V": 0.79}]}]}